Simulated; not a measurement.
{"formula": "AgTaO3", "space_group": "R3c", "property": "relaxed structure and ground state", "method": {"name": "BEEF-vdW", "program": "VASP 6.6.1", "in_general": "The crystal is relaxed with density functional theory in VASP, a plane-wave PAW code, using BEEF-vdW, a nonlocal van der Waals functional that was trained on molecules, solids and surfaces, with spin. DFT starts from a learned potential's guess (PET-MAD or PET-OMat) where that lies near the starting structure, and from the starting structure too where the guess goes far. A few collinear magnetic orders are tried wherever a moment survives, and the relaxation keeps the starting symmetry unless such an order lowers it. All this is at 0 K, for perfectly ordered crystals, without zero-point energy, spin–orbit coupling or a Hubbard U. VASP gives the energies, forces and stresses, and our own optimiser moves the atoms and the cell, with the stress corrected for the finite cutoff."}, "structure": {"cell": {"a": 5.608, "c": 13.932}, "sites": [["Ag", "6a", 0, 0, 0], ["Ta", "6a", 0, 0, 0.2531], ["O", "18b", -0.0006, 0.4503, 0.495]], "relaxed_in": "BEEF-vdW", "starting_structure": "a measured one from the Crystallography Open Database", "before_relaxation": {"space_group": "R3c", "cell": {"a": 5.528, "c": 13.716}, "sites": [["Ag", "6a", 0, 0, 0], ["Ta", "6a", 0, 0, 0.2492], ["O", "18b", 0.0097, 0.4499, 0.4982]]}}, "values": {"volume_Å3_per_atom": 12.65, "density_g_per_cm3": 8.84, "formation_energy_eV_per_atom": -2.022, "band_gap_eV": 2.36, "least_direct_gap_eV": 2.46, "magnetic_order": "none"}, "measured": ["Measured at an unlisted temperature: a = 5.528 Å and c = 13.716 Å (Zeitschrift für Kristallographie 177, 53, 1986; COD 8103400). The relaxed volume is 4.5% larger. In the measured cell, the relaxed fractional coordinates put every atom within 0.07 Å of its measured place."], "notes_on_the_results": {"notes": ["Relaxed AgTaO₃: space group R3c, 10 atoms in the primitive cell, 12.65 Å³ per atom, 8.84 g/cm³", "Neighbours: Ag has 9 O (3 at 2.53, 3 at 2.79 and 3 at 2.90 Å) [3 more O at 3.08 Å]. Ta has 6 O (3 at 1.95 and 3 at 2.08 Å) [TaO₆ octahedron, angles 86 to 94°]. O has 2 Ta at 1.95 and 2.08 Å (163° apart) and 3 Ag (1 at 2.53, 1 at 2.79 and 1 at 2.90 Å). The shortest Ag–Ta distance is 3.43 Å, Ag–Ag 3.98 Å and Ta–Ta 3.98 Å.", "Formation energy: −2.022 eV per atom, from fcc Ag (space group Fm-3m), bcc Ta (space group Im-3m) and O₂ molecules.", "Magnetism: no moments survive from a start with parallel spins.", "Band gap (BEEF-vdW): 2.36 eV, indirect, from a point near k = (0.45, 0, 0.87) to Γ. The least direct gap is 2.46 eV, at Γ. Here k is in the reciprocal axes of the conventional cell."]}, "run_times": {"this_calculation": ["VASP, BEEF-vdW single point (10 atoms, 50 k-points, spin-polarised, light settings): 64 s on 16 vCPUs (Intel Xeon).", "The learned potential PET-OMat, finite-difference Hessian to precondition DFT's relaxation, 2 runs (10 atoms): 9 s each on 4 vCPUs (AMD EPYC).", "VASP, BEEF-vdW relaxation, 2 runs (10 atoms): 4.5 min (50 k-points, 8 steps) and 10 min (196 k-points, 4 steps) on 16 vCPUs (AMD EPYC).", "VASP, BEEF-vdW single point with band energies (10 atoms, 4×4×4 k-mesh, bands at 94 k-points): 3.3 min on 16 vCPUs (AMD EPYC).", "Together these used 5.2 vCPU-hours."]}}